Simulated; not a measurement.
{"formula": "Rb2ZrF6", "space_group": "P-3m1", "property": "the electronic and static permittivities, Born charges and optical vibrations at Γ", "method": {"name": "the dielectric response, starting from the crystal as relaxed in LDA", "program": "our DFT code", "run_in": "LDA", "as_run": ["Our DFT code calculated the response to a field and the vibrations at Γ by perturbation theory in LDA, for the relaxed crystal."], "by_quantity": ["birefringence: LDA, of the electrons alone, at long wavelengths; in size", "refractive index: LDA, of the electrons alone, at long wavelengths"], "in_general": "Perturbation theory gives the electronic permittivity and, except in most magnets, the Born charges. Where it can't take the ground state's functional, another stands in. Harmonic vibrations give the ions' part. Against measurements, r²SCAN's electronic permittivity was typically 5% off (HSE06's 2%), at worst 31% high or 66% low, and the top frequency 3%. Across 120 crystals, r²SCAN's static permittivity was typically 4% off below 20, and 21% above. Our DFT code gives the electrons' response and force constants. A repeat uses VASP. Our own scripts take slopes where runs give only forces or Berry phases, impose symmetry and sum rules, find the modes, and apply Gonze and Lee's formulas."}, "notes": ["Our DFT code calculated the response to a field and the vibrations at Γ by perturbation theory in LDA, for the relaxed crystal."], "values": {"electronic_permittivity": 2.38, "static_permittivity": 8.2, "refractive_index": 1.541, "birefringence": 0.022, "lowest_optical_vibration_at_Γ_in_cm⁻¹": 40, "highest_vibration_at_Γ_without_the_longitudinal_shift_in_cm⁻¹": 589, "highest_vibration_at_Γ_with_the_longitudinal_shift_in_cm⁻¹": 598}, "structure": {"cell": {"a": 5.951, "c": 4.594}, "sites": [["Rb", "2d", "1/3", "2/3", 0.2955], ["Zr", "1a", 0, 0, 0], ["F", "6i", 0.1626, 0.8374, 0.764]], "relaxed_in": "LDA", "starting_structure": "a measured one from the Crystallography Open Database"}, "notes_on_the_results": {"notes": ["Electronic permittivity ε∞, with the ions held: 2.40 in the plane of a and b and 2.33 along c, with a mean of 2.38. Well below the gap and above the vibrations, the mean gives a refractive index of 1.541, and the birefringence is 0.022, with the lower index for a field along c.", "Born charges in e, as means over directions: Rb +1.31, Zr +4.39, F −1.17 (principal values −1.89, −0.83 and −0.79).", "Static permittivity, with the ions free and the cell held: 8.30 in the plane of a and b and 7.93 along c, with a mean of 8.17. Of the 5.80 that the ions add to the mean, 2.98 comes from the vibration at 98 cm⁻¹ (kinetic energy 52% Rb, 37% F and 10% Zr), 0.94 from that at 100 cm⁻¹ (54% Rb, 28% F and 18% Zr) and 0.70 from that at 151 cm⁻¹ (65% F and 35% Zr). The polar vibrations' mean frequency, weighted by what each adds and taken over inverse squares, is 114 cm⁻¹.", "Optical vibrations at Γ, without the longitudinal shift, in cm⁻¹: 40, 82 (×2), 84, 94 (×2), 98* (×2), 100*, 144* (×2), 148, 151*, 210* (×2), 226 (×2), 247, 478 (×2), 505*, 515* (×2), 589. Those marked * are infrared-active. The lowest one's kinetic energy is 100% F, and the highest one's 100% F. With the field that a long polar wave brings, the highest frequency in any direction is 598 cm⁻¹, and that vibration's kinetic energy is 68% F and 31% Zr."]}, "run_times": {"this_calculation": ["Our DFT code, LDA DFPT Γ-point phonons, permittivity and Born charges with their ground state (9 atoms, 80 k-points): 90 s on 4 vCPUs (Intel Xeon)."]}}